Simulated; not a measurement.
{"material": "amorphous Zn₅₄Mg₂₂Hf₁₆Sn₈ oxide", "family": "amorphous oxide semiconductors", "design": {"base": "Zn", "second": "Hf", "second_percent": 16, "third": "Sn", "third_percent": 8, "fourth": "Mg", "fourth_percent": 22}, "nominal_atomic_percent": {"Hf": 7.14, "Mg": 9.82, "O": 55.36, "Sn": 3.57, "Zn": 24.11}, "method": "One cell of this glass, which learned potentials quenched from the melt and DFT then relaxed. One cell's values scatter about the glass's. Springs kept the hot anions from pairing. So fast a quench leaves more disorder than a real glass has, and the composition may really crystallise or unmix. VASP then calculated the cells in r²SCAN+rVV10 at one k-point, without spin. A cell counts as relaxed if no force is over 0.15 eV/Å. A learned potential proposes how the ions follow a strain or a field, and directions in which it slides are pinned. That can leave one cell's modulus a fifth too high. The moduli are Voigt's averages, an upper bound. Neighbours are counted within 1.32 times the cation's usual distance to its three nearest anions, and their means are over the cations. The mean bond length averages each kind of bond's median. The formation energy is from the elements' crystals and molecules, whose runs had their own cutoff and k-meshes, with no correction. The electrons' responses are plain r²SCAN's. The spectrum is of independent electrons on a finer mesh, with the empty bands raised by HSE06's shift. Tauc's line is fitted where α is 30,000 to 200,000 per cm, and no gap is given where it ends well below the cells' lowest transitions. The index is at 633 nm, from ε∞ in a finite field, with that spectrum's dispersion.", "check_against_measurements": {"summary": "Against measurements on dense films and bulk glasses of oxides and oxynitrides, this method's mean error, and its root-mean-square error in a change, were: density 1% low and 5% (45 cases); Young's modulus 18% low and 21% (29 cases); index 1% high and 3% (34 cases); dielectric constant κ 3% low and 37% (76 cases); Tauc gap 13% low and 23% (31 cases, and 1 with no value). Over amorphous materials of all sorts, they were 1% high and 2% for 50 bond lengths, and 1% high and 13% for 53 coordination numbers. No formation energy or thermal conductivity was compared.", "properties": {"density": {"bar": "met", "least_change_taken_as_resolved": "12%"}, "Young's modulus": {"bar": "missed, with an error in a change of 21% (23% among films), against a bar of 11% and 64% for predicting no change", "least_change_taken_as_resolved": "26%"}, "refractive index": {"bar": "missed, with an error in a change of 4.1% among films, against a bar of 3.5% and 19% for predicting no change", "least_change_taken_as_resolved": "7%"}, "dielectric constant κ": {"bar": "missed, with an error in a change of 37% (45% among films), against a bar of 15% and 90% for predicting no change", "least_change_taken_as_resolved": "57%"}, "mean bond length": {"bar": "missed, with an error in a change of 2.7% among films, against a bar of 2% and 22% for predicting no change", "least_change_taken_as_resolved": "4%"}, "mean coordination number": {"bar": "missed, with an error in a change of 13% (15% among films), against a bar of 10% and 69% for predicting no change", "least_change_taken_as_resolved": "17%"}}}, "atoms_in_the_cell": {"Hf": 7, "Mg": 9, "O": 55, "Sn": 4, "Zn": 24}, "density_g_per_cm3": 6.039, "youngs_modulus_gpa": 101.681, "mean_coordination": 4.705, "mean_bond_length_angstrom": 2.021, "formation_energy_ev_per_atom": -2.269, "static_dielectric_constant": 12.75, "refractive_index": 1.96, "bulk_modulus_gpa": 98.994, "shear_modulus_gpa": 38.26, "electronic_dielectric_constant": 3.709, "hse06_gap_between_levels_at_gamma_ev": 3.247, "failures": [], "structure_from_the_learned_potential": {"cubic_cell_side_angstrom": 10.681, "positions_angstrom": {"Hf": [[7.098, 5.964, 7.973], [3.841, 8.642, 0.707], [0.36, 3.052, 3.968], [3.703, 2.941, 4.236], [0.358, 0.189, 0.935], [4.004, 7.233, 7.305], [1.027, 1.762, 6.884]], "Mg": [[4.119, 1.185, 9.351], [1.078, 7.726, 6.49], [4.407, 4.918, 10.091], [9.424, 3.444, 8.642], [3.284, 7.84, 3.987], [9.093, 0.192, 9.162], [8.697, 9.752, 3.053], [6.939, 7.809, 10.413], [7.437, 3.467, 3.83]], "O": [[9.249, 0.883, 0.414], [6.988, 6.203, 1.434], [4.706, 9.106, 6.728], [2.816, 7.091, 5.771], [5.155, 7.003, 3.724], [2.486, 0.479, 7.626], [9.118, 3.851, 10.586], [5.82, 8.769, 0.863], [0.35, 6.764, 10.369], [10.036, 2.444, 5.71], [6.976, 10.338, 2.519], [0.249, 4.839, 4.941], [0.651, 3.197, 8.179], [8.269, 1.845, 8.222], [1.757, 1.1, 10.276], [5.76, 7.659, 8.703], [10.0, 7.939, 7.309], [10.595, 9.679, 9.708], [2.049, 6.958, 2.686], [9.408, 10.344, 4.817], [5.545, 0.906, 7.94], [3.916, 9.889, 9.719], [3.712, 1.787, 2.391], [2.183, 3.936, 3.28], [5.308, 5.678, 6.827], [5.332, 4.019, 3.929], [4.41, 4.409, 1.277], [0.803, 1.491, 2.396], [10.448, 9.448, 2.276], [10.327, 0.432, 7.393], [3.991, 9.176, 2.626], [5.73, 1.489, 10.558], [9.335, 3.191, 3.013], [7.399, 7.194, 6.418], [2.173, 8.158, 8.198], [6.886, 2.437, 2.259], [4.017, 2.977, 6.229], [7.688, 9.937, 6.733], [1.867, 9.285, 0.609], [3.296, 5.704, 8.514], [7.452, 9.735, 9.6], [3.765, 3.129, 9.256], [1.558, 4.181, 0.54], [7.949, 8.137, 3.847], [6.301, 4.477, 9.341], [7.86, 5.25, 4.44], [10.653, 7.879, 4.834], [2.334, 9.73, 4.65], [8.524, 4.689, 7.454], [1.842, 1.986, 5.048], [4.611, 0.933, 4.679], [3.559, 6.739, 0.253], [8.215, 6.698, 9.518], [7.213, 1.918, 5.218], [10.085, 6.249, 2.166]], "Sn": [[1.889, 9.916, 9.185], [8.696, 1.015, 6.267], [6.146, 9.626, 8.045], [8.821, 8.414, 5.732]], "Zn": [[9.87, 7.78, 9.185], [8.662, 2.471, 1.355], [6.648, 10.629, 0.597], [9.252, 4.869, 5.754], [2.707, 5.39, 1.763], [0.521, 9.66, 4.139], [2.175, 2.643, 1.567], [2.031, 6.592, 9.62], [1.872, 3.092, 9.628], [5.468, 5.48, 2.501], [3.971, 4.188, 7.57], [5.223, 2.658, 1.332], [6.06, 8.556, 2.895], [0.568, 6.303, 3.789], [3.261, 0.122, 3.268], [6.276, 1.033, 3.576], [8.34, 6.411, 2.915], [7.652, 5.059, 0.09], [6.226, 6.133, 5.082], [10.468, 5.074, 0.663], [6.6, 2.433, 9.085], [5.567, 1.821, 6.267], [0.611, 7.766, 1.451], [3.493, 10.457, 6.049]]}}, "structure_relaxed_by_dft": {"cubic_cell_side_angstrom": 10.649, "positions_angstrom": {"Hf": [[7.076, 5.933, 7.95], [3.838, 8.619, 0.715], [0.357, 3.05, 3.935], [3.679, 2.938, 4.219], [0.36, 0.19, 0.918], [3.988, 7.197, 7.288], [1.043, 1.764, 6.84]], "Mg": [[4.1, 1.177, 9.326], [1.072, 7.674, 6.466], [4.393, 4.91, 10.061], [9.404, 3.427, 8.615], [3.279, 7.818, 3.977], [9.065, 0.187, 9.119], [8.677, 9.731, 3.044], [6.914, 7.777, 10.389], [7.404, 3.465, 3.829]], "O": [[9.189, 0.848, 0.418], [6.97, 6.185, 1.426], [4.692, 9.059, 6.693], [2.806, 7.044, 5.743], [5.13, 6.985, 3.711], [2.476, 0.484, 7.612], [9.094, 3.815, 10.546], [5.813, 8.761, 0.86], [0.331, 6.742, 10.345], [10.01, 2.435, 5.671], [6.966, 10.321, 2.514], [0.295, 4.821, 4.958], [0.654, 3.203, 8.129], [8.243, 1.842, 8.199], [1.774, 1.11, 10.252], [5.728, 7.616, 8.677], [9.977, 7.95, 7.289], [10.569, 9.666, 9.682], [2.053, 6.958, 2.669], [9.381, 10.317, 4.803], [5.519, 0.896, 7.916], [3.921, 9.845, 9.673], [3.691, 1.792, 2.388], [2.172, 3.948, 3.255], [5.283, 5.628, 6.819], [5.319, 4.038, 3.967], [4.393, 4.389, 1.274], [0.774, 1.516, 2.37], [10.423, 9.424, 2.265], [10.305, 0.45, 7.383], [3.995, 9.156, 2.635], [5.719, 1.469, 10.515], [9.293, 3.231, 2.995], [7.356, 7.168, 6.395], [2.168, 8.119, 8.164], [6.853, 2.45, 2.262], [3.938, 2.918, 6.223], [7.65, 9.911, 6.705], [1.87, 9.27, 0.612], [3.274, 5.68, 8.504], [7.453, 9.682, 9.555], [3.777, 3.118, 9.238], [1.549, 4.18, 0.521], [7.917, 8.122, 3.825], [6.275, 4.467, 9.316], [7.836, 5.236, 4.441], [10.607, 7.839, 4.821], [2.328, 9.68, 4.642], [8.511, 4.669, 7.433], [1.835, 1.96, 4.985], [4.594, 0.943, 4.659], [3.569, 6.717, 0.249], [8.188, 6.668, 9.498], [7.187, 1.936, 5.212], [10.062, 6.227, 2.173]], "Sn": [[1.891, 9.874, 9.152], [8.665, 1.018, 6.251], [6.117, 9.591, 8.027], [8.778, 8.385, 5.714]], "Zn": [[9.825, 7.762, 9.16], [8.625, 2.45, 1.356], [6.68, 10.609, 0.59], [9.239, 4.846, 5.727], [2.707, 5.372, 1.769], [0.52, 9.634, 4.147], [2.169, 2.638, 1.537], [2.012, 6.56, 9.605], [1.879, 3.107, 9.574], [5.446, 5.465, 2.491], [3.949, 4.167, 7.539], [5.204, 2.642, 1.306], [6.049, 8.546, 2.907], [0.596, 6.271, 3.782], [3.249, 0.129, 3.266], [6.253, 1.041, 3.567], [8.318, 6.395, 2.918], [7.641, 5.036, 0.087], [6.16, 6.053, 5.062], [10.42, 5.048, 0.679], [6.578, 2.433, 9.052], [5.539, 1.823, 6.255], [0.608, 7.745, 1.449], [3.487, 10.424, 6.032]]}}, "run_times": ["melt and quench on the learned potential PET-MAD-S 1.6 (with VASP's single points, to correct its pressure), 6 runs (98 to 101 atoms): 1,991 to 5,201 s each on 16 vCPUs (AMD EPYC, Intel Xeon).", "r²SCAN+rVV10 relaxation in VASP, 6 runs (98 to 101 atoms): 568 to 3,363 s each on 16 vCPUs (AMD EPYC, Intel Xeon).", "r²SCAN response to a field in VASP, 4 runs (98 to 101 atoms): 1,677 to 2,306 s each on 16 vCPUs (AMD EPYC, Intel Xeon).", "r²SCAN+rVV10 force constants in VASP, 4 runs (98 to 101 atoms): 816 to 1,971 s each on 16 vCPUs (AMD EPYC, Intel Xeon).", "r²SCAN+rVV10 elastic constants in VASP, 6 runs (98 to 101 atoms): 1,445 to 4,020 s each on 16 vCPUs (AMD EPYC, Intel Xeon).", "HSE06 levels in VASP, 4 runs (98 to 101 atoms): 159 to 260 s each on 16 vCPUs (AMD EPYC, Intel Xeon).", "r²SCAN optical spectrum in VASP, 4 runs (98 to 101 atoms): 932 to 2,188 s each on 16 vCPUs (AMD EPYC, Intel Xeon)."]}